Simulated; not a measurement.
{"formula": "V", "space_group": "Im-3m", "property": "the elastic constants, and the bulk, shear and Young's moduli", "method": {"name": "small strains, starting from the crystal as relaxed in r²SCAN", "program": "our DFT code", "run_in": "r²SCAN", "as_run": ["Our DFT code strained the relaxed crystal, in r²SCAN."], "in_general": "The cell is strained slightly along each independent direction, its atoms are relaxed, and the elastic constants are read from the stresses, in the ground state's own method and magnetic order. The moduli are Hill's means for a dense polycrystal at 0 K. They say how a perfect crystal gives at first, and nothing of when it yields or breaks. Our DFT code, VASP or ABINIT gives the forces and stresses, and our own scripts fit the constants to them. Outside our DFT code they also relax the atoms, and they correct VASP's stress for its cutoff."}, "notes": ["Our DFT code strained the relaxed crystal, in r²SCAN."], "caution": "Some of these results are doubtful; see the notes after them.", "structure": {"cell": {"a": 2.982}, "sites": [["V", "2a", 0, 0, 0]], "relaxed_in": "r²SCAN", "starting_structure": "a measured one from the Crystallography Open Database"}, "values": {"bulk_modulus_in_GPa": 194, "shear_modulus_in_GPa": 29, "Young's_modulus_in_GPa": 84}, "notes_on_the_results": {"notes": ["Elastic constants in GPa (atoms relaxed under strains of about 2%): C₁₁ = 280, C₁₂ = 152, C₄₄ = 16.3.", "A polycrystal, by Hill's mean: bulk modulus 194 GPa, shear modulus 29.3 GPa, Young's modulus 83.6 GPa, Poisson's ratio 0.43. The crystal is so anisotropic that the mean is only a rough guide, since Reuss's and Voigt's bounds put the shear modulus between 23.2 and 35.3 GPa."]}, "run_times": {"this_calculation": ["Our DFT code, r²SCAN relaxation in a fixed cell for the elastic constants, 2 runs (1 atom, 31×31×31 k-mesh, 1 step): 8 s each on 16 vCPUs (Intel Xeon)."]}}